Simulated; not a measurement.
{"formula": "Ba2Ca2OSe2F2", "space_group": "I4/mmm", "property": "refractive index and optical absorption", "method": {"name": "r²SCAN by independent particles, moved to HSE06's gap, without excitons, local fields, phonons or spin–orbit coupling", "program": "dft", "known_error": "In our tests on 54 crystals with direct gaps over 1.2 eV, it missed the refractive index measured below the gap by 3% on average, while Abbe numbers were about a quarter too high, and absorption near the edge was often only half the measured."}, "notes": ["Coordinates of k are in the reciprocal axes of the conventional cell.", "The remaining notes are on the crystal's structure and ground state.", "The gap in r²SCAN is typically 20 to 30% too narrow, by our tests."], "caution": "Some of these results are doubtful; see the notes after them.", "structure": {"cell": {"a": 4.557, "c": 19.308}, "sites": [["Ba", "4e", 0, 0, 0.1783], ["Ca", "4c", 0, 0.5, 0], ["O", "2a", 0, 0, 0], ["Se", "4e", 0, 0, 0.3973], ["F", "4d", 0, 0.5, 0.25]], "relaxed_in": "r²SCAN", "starting_structure": "a calculated one from the Open Quantum Materials Database"}, "values": {"refractive_index_at_long_wavelengths": 1.99, "electronic_permittivity": 3.95, "refractive_index_at_589_nm": 2.05, "refractive_index_at_589_nm_by_polarisation": {"across c": 2.06, "along c": 2.02}, "birefringence_at_long_wavelengths": 0.04, "birefringence_at_589_nm": 0.045, "abbe_number": 23, "onset_of_direct_absorption_at_1_per_μm_eV": 4.38, "onset_above_band_gap_eV": 0.19, "onset_of_direct_absorption_at_10_per_μm_eV": 4.79, "direct_absorption_at_589_nm_per_μm": 0, "efficiency_of_an_ideal_solar_cell_0.5_μm_thick_by_direct_absorption_percent": 0.0}, "ground_state": {"method": "r²SCAN", "program": "dft", "energy_above_hull_meV_per_atom": 80, "magnetic_order": "none"}, "notes_on_the_results": {"notes": ["Every transition is moved up by 0.62 eV, which makes the least direct gap 4.33 eV, as in HSE06. The band gap in HSE06 is 4.19 eV, and without phonons nothing is absorbed between the two.", "The transition across r²SCAN's least direct gap, at the zone-boundary point k = (0, 0, 1), is allowed: its Kane energy 2|p|²/m is 1.80 eV, as a mean over polarisations (2.7 across c and 0.00 along c). That is summed over the 2 transitions within about 0.03 eV of the lowest.", "Some polarisation reaches 1 per μm at 4.36 eV, and at 4.45 eV all of them do, a spread of 0.09 eV. By axis, it is first reached at 4.36 eV across c and 4.45 eV along c.", "Up to 11 eV, the mean ε₂, smoothed by 0.1 eV, has peaks of 5.6 at 5.9 eV and 8.2 at 6.6 eV.", "Spin–orbit coupling, which is left out, narrows the band gap by 0.07 eV, and may move the onsets by as much.", "The onsets share the error of HSE06's gap. In our tests on crystals other than halides to which it gave 4 to 6 eV, HSE06 missed 14 measured band gaps by 0.4 eV on average, nearly always too narrow, and 28 edges of absorption by as much, either way."]}, "run_times": {"this_property": ["HSE06 single point with band energies (9 atoms, 25 k-points, bands at 3 k-points): 13 s on 16 vCPUs (AMD EPYC).", "r²SCAN single point with independent-particle optics, 2 runs (9 atoms, 72 k-points): 14 s (1 k-point for the optics, 40 empty bands) and 2.4 min (58 empty bands, k·p interpolation between the k-points) on 4 vCPUs (AMD EPYC).", "Together these used 14 vCPU-minutes."]}}